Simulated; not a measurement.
{"series": "Core levels after adsorption of OHx on aminated monoclinic HfO₂(001), with 3.8 bridging NH₂ and 3.8 bridging OH per nm²", "what_changes": "the number of H", "about": "These values are gathered from the members' own records, and the series may have further members that aren't given here. A pair of members is compared in the methods that have both. The methods disagree on it if two put it in opposite orders, each by more than any stated margin, and it's otherwise too close to tell if one is within that margin. Signs are counted likewise. A percentage is null where the mean size is within the margin. Agreement between methods doesn't show that they're right.", "quantities": [{"quantity": "O 1s binding energy from the clean face's vacuum level, in eV", "methods_and_checks": ["Plane-wave PAW DFT in VASP 6.6.1, as the difference of total energies with and without a core hole, corrected on a surface for the hole's periodic images. Each functional takes the same structure, which r²SCAN+rVV10 in our DFT code relaxed, mostly from a learned potential's proposal. Each element's binding energies are tied to one measured line, so the functionals' agreement on their size shows little, and it's their changes between members that test them. The runs have a frozen core, and on our test molecules r²SCAN's 2p shifts of Al, Si, P and S were on average 6 to 7% larger than all-electron PySCF's, by up to 0.6 eV, and some metals' were off by as large a share or more. A small shift whose initial- and final-state parts nearly cancel can be off by a larger one. A member with unlike atoms of an element gives the sort that its note names. Unless the quantity names an element, that atom can be of another element from one member to the next, as the one that binds comes first. Outside metals each face has its own zero, its vacuum level, so a change of binding energy between faces includes that of their potentials, and spectra wouldn't show it as it stands. Members can differ in their site and coverage, and their own records have the known errors."], "members": [{"member": "O", "note": "1s of O, bonded to N and Hf of the surface; its sort is unchecked against measurements", "r²SCAN": 535.71, "HSE06": 535.71, "PBEsol": 535.83}, {"member": "H2O", "note": "1s of O in H2O, bonded to 2 H, and to Hf of the surface; its sort is unchecked against measurements", "r²SCAN": 538.63, "HSE06": 538.64, "PBEsol": 538.51}], "agreement": {"margin": 0.1, "all methods": {"on_each_member's_sign": {"agree": 2, "disagree": 0}, "on_each_pair's_order": {"agree": 1, "disagree": 0}}, "HSE06 against r²SCAN": {"on_each_member's_sign": {"agree": 2, "disagree": 0}, "on_each_pair's_order": {"agree": 1, "disagree": 0}, "mean_difference": 0.005, "mean_absolute_difference_as_percent_of_the_mean_size": 0.0, "mean_absolute_difference_in_changes_between_members_as_percent_of_their_mean_size": 0.3}, "PBEsol against r²SCAN": {"on_each_member's_sign": {"agree": 2, "disagree": 0}, "on_each_pair's_order": {"agree": 1, "disagree": 0}, "mean_difference": 0.0, "mean_absolute_difference_as_percent_of_the_mean_size": 0.0, "mean_absolute_difference_in_changes_between_members_as_percent_of_their_mean_size": 8.2}}}, {"quantity": "shift from the substrate's own line, of a surface atom that the species has changed, in eV", "methods_and_checks": ["Plane-wave PAW DFT in VASP 6.6.1, as the difference of total energies with and without a core hole, corrected on a surface for the hole's periodic images. Each functional takes the same structure, which r²SCAN+rVV10 in our DFT code relaxed, mostly from a learned potential's proposal. Each element's binding energies are tied to one measured line, so the functionals' agreement on their size shows little, and it's their changes between members that test them. The runs have a frozen core, and on our test molecules r²SCAN's 2p shifts of Al, Si, P and S were on average 6 to 7% larger than all-electron PySCF's, by up to 0.6 eV, and some metals' were off by as large a share or more. A small shift whose initial- and final-state parts nearly cancel can be off by a larger one. A member with unlike atoms of an element gives the sort that its note names. Unless the quantity names an element, that atom can be of another element from one member to the next, as the one that binds comes first. Outside metals each face has its own zero, its vacuum level, so a change of binding energy between faces includes that of their potentials, and spectra wouldn't show it as it stands. Members can differ in their site and coverage, and their own records have the known errors."], "members": [{"member": "O", "note": "4f7/2 of surface Hf bonded to 5 O and N, and to O of the species; its sort is unchecked against measurements", "r²SCAN": -0.34, "HSE06": -0.35, "PBEsol": -0.32}, {"member": "H2O", "note": "4f7/2 of surface Hf bonded to 5 O and N, and to O of the species; its sort is unchecked against measurements", "r²SCAN": -0.12, "HSE06": -0.12, "PBEsol": -0.11}], "agreement": {"margin": 0.1, "all methods": {"on_each_member's_sign": {"agree": 2, "disagree": 0}, "on_each_pair's_order": {"agree": 1, "disagree": 0}}, "HSE06 against r²SCAN": {"on_each_member's_sign": {"agree": 2, "disagree": 0}, "on_each_pair's_order": {"agree": 1, "disagree": 0}, "mean_difference": -0.005, "mean_absolute_difference_as_percent_of_the_mean_size": 2.2, "mean_absolute_difference_in_changes_between_members_as_percent_of_their_mean_size": 4.5}, "PBEsol against r²SCAN": {"on_each_member's_sign": {"agree": 2, "disagree": 0}, "on_each_pair's_order": {"agree": 1, "disagree": 0}, "mean_difference": 0.015, "mean_absolute_difference_as_percent_of_the_mean_size": 6.5, "mean_absolute_difference_in_changes_between_members_as_percent_of_their_mean_size": 4.5}}}]}